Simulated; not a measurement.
{"formula": "SnO2", "space_group": "Pa-3", "property": "point defect", "of": {"defect": "Cl on O's site"}, "method": {"name": "HSE06 supercell at one k-point, with the atoms held where r²SCAN left them after a search in PBEsol, and corrected for its size", "program": "VASP 6.6.1, with our DFT code for the band gap and the permittivities, and pydefect 0.10.1 for the correction"}, "notes": ["Charges from +1 to −1 were calculated, in a supercell of 96 atoms whose images lie 10.2 Å apart. There, at one mean-value k-point, away from Γ, VASP relaxed nine defect structures with PBEsol, and then, with r²SCAN, the best at each charge that the defect held. A relaxation stops, often at its first step in the second functional, once it is predicted to gain under 4 meV more in the first or 8 meV in the second, and that gain is counted. One that runs out of steps may have up to 50 meV left. The size correction (after Kumagai and Oba) uses a static permittivity of 21.", "Only the nearest neighbours are listed, so longer bonds may be left out.", "The remaining notes are on the crystal's structure and ground state.", "The gap of an oxide of Zn, Cd, In or tetravalent Sn in r²SCAN is often half the real one."], "caution": "Some of these results are doubtful; see the notes after them.", "values": {"host_band_gap_eV": 2.57, "stable_charges": [1, 0], "transition_levels": [{"charges": "+1/0", "above_valence_band_eV": 2.57, "below_conduction_band_eV": 0.0, "kind": "shallow donor"}]}, "measured": ["Measured on SnO2 (rutile, P42/mnm): defect level below the conduction band 0.12 eV (for Cl, donor)."], "structure": {"cell": {"a": 5.101}, "sites": [["Sn", "4a", 0, 0, 0], ["O", "8c", 0.3397, 0.3397, 0.3397]], "relaxed_in": "r²SCAN", "starting_structure": "a calculated one from the Materials Project"}, "ground_state": {"method": "r²SCAN", "program": "our DFT code", "energy_above_hull_meV_per_atom": 99, "magnetic_order": "none"}, "notes_on_the_results": {"notes": ["VASP then ran HSE06 on two of the defect's structures and on the perfect cell, with the atoms held. Those are the states that were stable in r²SCAN or might become so, and the hybrid hasn't tested any other charge. The valence-band top is the perfect cell's highest level, moved by r²SCAN's step from its k-point to the true top, and the gap of 2.6 eV is HSE06's by our DFT code. These values leave out spin–orbit coupling, which hardly changes the ground state's gap.", "As the Fermi level rises through the gap, the defect's charge goes from +1 to 0. (+1/0) is shallow: no deeper state of its electron was found, and a hydrogen-like model with a calculated band mass of 0.18 free-electron masses binds it by under 0.01 eV. No negative state was found to be stable in the gap.", "Counting from the valence-band top, the study from r²SCAN's energies, in the same gap, has (+1/0) shallow, under 0.01 eV from the conduction-band bottom by a hydrogen-like model.", "At a charge of +1, it has 3 Sn at 2.41 Å and 7 O at 2.71 to 2.86 Å, where O had 3 Sn at 2.08 Å and 7 O at 2.71 to 2.83 Å.", "In HSE06 some of the charge is in a band at a charge of 0, so that state is left out.", "At a charge of −1 the extra electrons spread widely from each of the search's usual starting structures that settled in PBEsol, whose conduction band lies too low. So three distorted starting structures were relaxed again at a k-point where that band lies 1.59 eV higher. None gave a settled structure with those electrons localised in the gap. A DX centre isn't ruled out.", "These further numbers aren't settled. A state at a charge of 0 isn't counted, since some of the charge is in a band. If it is counted, then by HSE06's own states, at +1 and 0, (+1/0) lies 0.87 eV inside the conduction band. The energy of so spread an electron depends on the cell. At its one k-point, the perfect crystal's lowest empty level lies 1.03 eV above the conduction-band bottom, and the electron gains up to 0.12 eV by exchange with itself.", "A shallow level's depth isn't the hybrid's own, since the model takes its mass and permittivity from the study in r²SCAN. HSE06 often makes so wide a gap too narrow, by a few tenths of an eV or, in the widest, by over 2 eV, so levels may lie further from one edge or both than is given, and one just inside the true gap may be missed.", "The remaining notes are on the crystal's structure and ground state.", "The crystal lies 99 meV per atom above another structure of this formula, one from the Materials Project in space group P4_2/mnm."], "on_the_method": {"known_error": "Twenty donors' levels were 0.13 eV from measured ones on average, but the eight deeper than 0.1 eV were 0.3 off and the worst 1.2."}}, "run_times": {"this_property": ["Our DFT code, r²SCAN single point (12 atoms, 5×5×5 k-mesh): 7 s on 4 vCPUs (Intel Xeon).", "Our DFT code, HSE06 single point with band energies (12 atoms, 5×5×5 k-mesh, bands at 1 k-point): 22 s on 16 vCPUs (Intel Xeon).", "Our DFT code, r²SCAN single point with band energies (12 atoms, 128 k-points, bands at 4 k-points): 6 s on 4 vCPUs (Intel Xeon).", "Our DFT code, r²SCAN DFPT Γ-point phonons, permittivity and Born charges with their ground state (12 atoms, 108 k-points, further k-points of its own for the field's response): 27 s on 16 vCPUs (AMD EPYC).", "pydefect, finite-size charge corrections, 9 runs: 2 to 3 s each on 4 vCPUs, summing to 21 s.", "Its runs, timed or not, include those on the perfect crystal, and the semilocal search for the defect's structures."]}}